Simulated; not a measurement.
{"formula": "Ba2Au5Zn5", "space_group": "Pmmm", "property": "orbital make-up of the electronic states", "method": {"name": "r²SCAN, with Löwdin's projections of the states", "program": "our DFT code", "known_error": "In our tests on 61 crystals, our DFT code and VASP agreed within 0.05 eV on a centre and 1 point on a share nine times in ten, but another choice of orbitals often changes a share by 10 to 60% of itself, and typically moves a centre by 0.1 eV, or by 0.3 for an early metal's d and 0.7 for a metal's p."}, "notes": ["Our DFT code projects the states on free atoms' orbitals, made orthogonal by Löwdin's method, and our own script averages over energy, so counts and shares are approximate.", "A shell's centre is the mean energy of the middle 80% of its filled states, over all its element's atoms, and its marks are the means around their 10% and 90% points. Its count includes its share of the bonds, so a formally empty shell has one too.", "In our tests against measurement (in arXiv:1505.05245 and arXiv:2007.11150), r²SCAN put the d states of Zn and Cd 1.6 to 3.2 eV too high.", "Energies are from the Fermi level, and states are counted down to −12 eV, or −17 for Ba 5p and Zn 3d. A shell may have gaps between its marks, so its centre is a mean and needn't be a level. Weight in a distant band can pull a mark far out, and the centre too.", "Densities of states are of both spins, and are converged to about 5%, except beside narrow peaks and in dips. Those at the Fermi level are averaged over about 0.1 eV, so beside a steep edge they take in its tail.", "The empty d shell of Ba is projected on for the shares, and not for the counts.", "The d shell of Ba is wide enough to take in part of the neighbours' states, so its weight at the Fermi level can be too high.", "These states are calculated without spin–orbit coupling, which would split Au 5d and Ba 5p."], "caution": "Some of these results are doubtful; see the notes after them.", "values": {"filled_shells": {"Ba 5p": {"electrons_per_atom": 6.0, "centre_eV": -13.73, "lower_mark_eV": -13.9, "upper_mark_eV": -13.2}, "Au 5d": {"electrons_per_atom": 9.8, "centre_eV": -4.78, "lower_mark_eV": -6.2, "upper_mark_eV": -3.6}, "Zn 3d": {"electrons_per_atom": 10.0, "centre_eV": -7.59, "lower_mark_eV": -7.9, "upper_mark_eV": -7.0}}, "states_at_the_fermi_level_per_eV_per_atom": 0.4, "mean_states_per_eV_per_atom_in_ranges_from_the_fermi_level": {"−1.5 to 0 eV": 0.33, "−0.3 to 0 eV": 0.36, "0 to 0.3 eV": 0.44, "0 to 1.5 eV": 0.43}, "shares_at_the_fermi_level_percent": {"Ba 5d": 37, "Au 5d": 9, "Zn 3d": 1, "the rest": 54}, "states_at_the_fermi_level_per_eV_per_atom_of_its_element": {"Ba 5d": 0.88, "Au 5d": 0.087, "Zn 3d": 0.008}}, "structure": {"cell": {"a": 4.287, "b": 5.7, "c": 10.354}, "sites": [["Ba", "1a", 0, 0, 0], ["Ba", "1g", 0, 0.5, 0.5], ["Au", "1d", 0.5, 0, 0.5], ["Au", "2q", 0, 0, 0.3176], ["Au", "2r", 0, 0.5, 0.1684], ["Zn", "1f", 0.5, 0.5, 0], ["Zn", "4v", 0.5, 0.251, 0.2487]], "relaxed_in": "r²SCAN", "starting_structure": "a calculated one from the Alexandria database"}, "ground_state": {"method": "r²SCAN", "program": "our DFT code", "energy_above_hull_meV_per_atom": 96, "magnetic_order": "none"}, "notes_on_the_results": {"notes": ["Within 1.5 eV of the Fermi level the density of states, per eV and atom and averaged over about 0.1 eV, is highest (0.50) at +0.45 eV. Within 1.5 eV of the Fermi level it is lowest (0.23) at the lower end of that range.", "The rest of the states lies in shells that aren't named, such as most elements' outer s, or in no orbital, as between the atoms. At the Fermi level it is so large that the named shells are a poor description. Most metals' empty p shells aren't projected on, so their neighbours' counts and shares take in part of that weight.", "The remaining notes are on the crystal's structure and ground state.", "The crystal lies 96 meV per atom above another structure of this formula, one built by analogy with a form of Ba₂Ag₅Al₅, in space group Amm2."]}, "run_times": {"this_property": ["Our DFT code, r²SCAN single point with density of states, 2 runs (12 atoms, 192 k-points, 1,260-point k-mesh for the density of states): 23 to 61 s each on 16 vCPUs.", "Of these, the runs added for the analysis of the shells (methods run: r²SCAN) used 16 vCPU-minutes.", "Of these, the runs added for the analysis of the Fermi level (methods run: r²SCAN) used 6.1 vCPU-minutes.", "A calculation may also rest on runs that weren't added for it."]}}